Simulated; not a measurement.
{"formula": "Y5Si3", "space_group": "P6_3/mcm", "property": "vacancy", "of": {"defect": "Y vacancy", "site": ["Y", "4d", "1/3", "2/3", 0], "charge": 0}, "method": {"name": "r²SCAN supercell, relaxed in a fixed cell", "program": "dft", "known_error": "In 25 pure metals the vacancy's energy was 0.3 eV from the measured one on average and up to 1.1 eV off; no alloy or metallic compound was checked, and of magnetic compounds only two oxides, whose O vacancies were 0.3 and 0.9 eV too high."}, "notes": ["It is in a supercell of 48 atoms that repeats every 10.6 Å.", "Its cell was run without spin, so no moment was looked for.", "In the compound the chemical potential of Y is at most its element's, and wherever it is lower, the vacancy costs less by as much.", "An element's sites are numbered in the order in which the structure lists them."], "caution": "The crystal's structure or ground state is in some doubt; see the notes after the results.", "values": {"formation_energy_with_its_atom_put_in_its_element_eV": 2.3, "the_same_with_no_atom_moved_eV": 2.98, "element_as": "hcp Y (space group P6_3/mmc, ferromagnetic in r²SCAN, unlike the real metal; the moments lower it by about 40 meV per atom)", "change_of_net_moment_muB": null}, "structure": {"cell": {"a": 8.455, "c": 6.401}, "sites": [["Y", "4d", "1/3", "2/3", 0], ["Y", "6g", 0.2435, 0, 0.25], ["Si", "6g", 0.6062, 0, 0.25]], "relaxed_in": "r²SCAN", "starting_structure": "a calculated one from the Materials Project"}, "ground_state": {"method": "r²SCAN", "program": "dft", "energy_above_hull_meV_per_atom": 0, "magnetic_order": "none"}, "notes_on_the_results": {"notes": ["Of the sites that DFT relaxed, the cheapest is Y1.", "Relaxing moves the nearest atoms: 6 Si by 0.09 Å outwards on average; 8 Y by 0.12 to 0.25 Å inwards.", "A learned potential (PET-OMat) gave DFT its first guesses, and found no other low minimum by pushing the atoms around this vacancy. Also relaxed: Y2, 0.89 eV higher (its largest move is Si's 0.23 Å).", "The remaining notes are on the crystal's structure and ground state.", "Learned potentials relaxed some other structures of this formula and put them higher, and DFT didn't calculate them, so one may still be lower."]}, "run_times": {"this_property": ["The learned potential PET-OMat, relaxations of a supercell with a vacancy (47 atoms, 2 defect positions): 35 s on 16 vCPUs (AMD EPYC).", "r²SCAN relaxation in a fixed cell, 3 runs (3×3×3 k-mesh): from 85 s (47 atoms, 3 steps) to 2.2 min (48 atoms, 3 steps) on 16 vCPUs, summing to 5.3 min.", "r²SCAN single point, 4 runs: from 16 s to 66 s (both of those: 47 atoms, 3×3×3 k-mesh) on 16 vCPUs, summing to 3.0 min.", "r²SCAN single point (16 atoms, 81 k-points): 20 s on 4 vCPUs (AMD EPYC).", "Together these used 2.4 vCPU-hours.", "Its runs, timed or not, include those on the perfect crystal, but not any shared ones behind its element's energy."]}}